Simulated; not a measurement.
{"formula": "Na2FeNiAs2", "space_group": "P-4m2", "property": "magnetic ground state among collinear orders", "method": {"name": "r²SCAN", "program": "dft", "known_error": "On metals of V to Ni other than oxides and halides in our tests, it told rightly whether a magnet has a net moment or is an antiferromagnet in 82 of 96, made strong magnets' net moments 14% too large on average, and gave moments to 13 of 22 that have no magnetic order. Its competing phases and elements may have used any of our builds. Put on one zero, their energies agreed within 0.13 meV per atom in nine of ten, but about one magnetic run in fifty ended in another state."}, "notes": ["The moments are spins alone, and a site's is that within a sphere whose radius is about 0.4 of its atom's shortest bond.", "Plain r²SCAN's moments in the antiferromagnetic metals that we tested were about right where the measured ones are large, but 1 to 2 μB too high where those are about 2 μB or less. Plain r²SCAN also gives moments, small or large, to many metals that have no magnetic order."], "caution": "Some of these results are doubtful; see the notes after them.", "structure": {"cell": {"a": 4.006, "c": 6.78}, "sites": [["Na", "2g", 0, 0.5, 0.347], ["Fe", "1a", 0, 0, 0], ["Ni", "1b", 0.5, 0.5, 0], ["As", "2g", 0, 0.5, 0.8046]], "relaxed_in": "r²SCAN", "starting_structure": "a calculated one from the Open Quantum Materials Database"}, "values": {"magnetic_order": "antiferromagnetic", "kind_of_order_is_decided_in_this_method": true, "net_moment_μB_per_formula_unit": 0.0, "site_moments_μB": {"Fe": [2.81, -2.81]}, "list_of_orders": [{"order": "the ground state's order (spins opposed in all of the Fe–Fe pairs at 3.98 Å and all at 6.90 Å)", "energy_meV_per_magnetic_atom": -124}, {"order": "spins opposed in all of the Fe–Fe pairs at 3.98 Å and half at 6.90 Å", "energy_meV_per_magnetic_atom": -122}, {"order": "spins opposed in all of the Fe–Fe pairs at 3.98 Å and none at 6.90 Å", "energy_meV_per_magnetic_atom": -121}, {"order": "spins opposed in half of the Fe–Fe pairs at 3.98 Å and all at 6.90 Å", "energy_meV_per_magnetic_atom": -79}, {"order": "parallel spins", "energy_meV_per_magnetic_atom": 0}]}, "ground_state": {"method": "r²SCAN", "program": "dft", "energy_above_hull_meV_per_atom": 0}, "notes_on_the_results": {"notes": ["By their coarse meshes of k-points, the list's energies can be several meV off.", "Spins are opposed in all of the Fe–Fe pairs at 4.01 Å and in none at 5.67 Å. The spins form alternating (111) layers, 2.6 Å apart.", "This is the lowest state found from eight collinear starts. The list's distances and energies, per Fe, are from rougher runs with fewer k-points, on the structure relaxed from parallel spins. With the two compared states relaxed and with the full k-points, this state lies 131 meV per Fe below parallel spins. The list leaves out further states, from −59 up."]}}